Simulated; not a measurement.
{"formula": "CaC4O4", "space_group": "I4_1/amd", "property": "infrared spectrum", "method": {"name": "r²SCAN, from the harmonic vibrations at Γ and the Born charges", "program": "dft", "known_error": "In our tests of r²SCAN on 200 measured infrared and Raman lines of 41 crystals, half of the frequencies were within 1.6% and nine in ten within 7%, soft ones worst, but no intensity was compared with a measurement."}, "notes": ["By symmetry, the optical modes are 4A1g + 5B1g + B2g + 8Eg, seen in Raman spectra alone; 4A2u + 7Eu, seen in infrared spectra alone; and A1u + A2g + B1u + 4B2u, seen in neither.", "Only a few kinds of bond are examined in naming a mode's motion, so it may also stretch others.", "The lines are at their harmonic, transverse frequencies. Stability away from Γ wasn't calculated. Intensities are areas, averaged over directions and for a mole of the formula as it's written. A relative one has the largest as 100, and is null where symmetry forbids the line. Brackets give the direction of the field that is absorbed. Only the main shares of the kinetic energy are given.", "The remaining notes are on the crystal's structure and ground state.", "The gap in r²SCAN is typically 20 to 30% too narrow, by our tests."], "caution": "Some of these results are doubtful; see the notes after them.", "values": {"infrared_active_lines": 11, "strongest_line_cm-1": 1590, "its_intensity_km_per_mol": 2374, "total_intensity_km_per_mol": 5535, "highest_polar_longitudinal_frequency_cm-1": 1655, "lines": [{"frequency_cm-1": 61, "symmetry": "Eg", "relative_intensity": null, "raman_active": true, "kinetic_energy": "O 63%, Ca 28%", "motion": "turns C₄O₄ groups"}, {"frequency_cm-1": 82, "symmetry": "A2g", "relative_intensity": null, "raman_active": false, "kinetic_energy": "O 100%", "motion": "turns C₄O₄ groups"}, {"frequency_cm-1": 84, "symmetry": "B1u", "relative_intensity": null, "raman_active": false, "kinetic_energy": "O 100%", "motion": "turns C₄O₄ groups"}, {"frequency_cm-1": 92, "symmetry": "Eg", "relative_intensity": null, "raman_active": true, "kinetic_energy": "O 73%, C 23%", "motion": "shifts C₄O₄ groups"}, {"frequency_cm-1": 98, "symmetry": "Eu (⊥ c)", "relative_intensity": 0, "raman_active": false, "kinetic_energy": "O 51%, C 42%", "motion": "bends C₄O₄ groups"}, {"frequency_cm-1": 124, "symmetry": "B2g", "relative_intensity": null, "raman_active": true, "kinetic_energy": "O 100%", "motion": "bends C₄O₄ groups"}, {"frequency_cm-1": 131, "symmetry": "B1g", "relative_intensity": null, "raman_active": true, "kinetic_energy": "Ca 99%"}, {"frequency_cm-1": 134, "symmetry": "A2u (∥ c)", "relative_intensity": 14, "raman_active": false, "kinetic_energy": "Ca 73%, O 17%"}, {"frequency_cm-1": 135, "symmetry": "Eu (⊥ c)", "relative_intensity": 2, "raman_active": false, "kinetic_energy": "O 64%, C 27%"}, {"frequency_cm-1": 150, "symmetry": "Eg", "relative_intensity": null, "raman_active": true, "kinetic_energy": "C 69%, O 27%", "motion": "bends C₄O₄ groups"}, {"frequency_cm-1": 171, "symmetry": "B1g", "relative_intensity": null, "raman_active": true, "kinetic_energy": "O 57%, C 42%", "motion": "shifts C₄O₄ groups"}, {"frequency_cm-1": 180, "symmetry": "A1u", "relative_intensity": null, "raman_active": false, "kinetic_energy": "O 100%", "motion": "bends C₄O₄ groups"}, {"frequency_cm-1": 238, "symmetry": "Eu (⊥ c)", "relative_intensity": 5, "raman_active": false, "kinetic_energy": "O 43%, C 35%, Ca 21%"}, {"frequency_cm-1": 246, "symmetry": "Eg", "relative_intensity": null, "raman_active": true, "kinetic_energy": "C 36%, Ca 32%, O 31%", "motion": "bends C₄O₄ groups"}, {"frequency_cm-1": 285, "symmetry": "Eu (⊥ c)", "relative_intensity": 17, "raman_active": false, "kinetic_energy": "C 38%, Ca 36%, O 26%"}, {"frequency_cm-1": 288, "symmetry": "Eg", "relative_intensity": null, "raman_active": true, "kinetic_energy": "C 41%, Ca 31%, O 27%"}, {"frequency_cm-1": 386, "symmetry": "B2u", "relative_intensity": null, "raman_active": false, "kinetic_energy": "O 87%", "motion": "bends C₄O₄ groups"}, {"frequency_cm-1": 397, "symmetry": "A1g", "relative_intensity": null, "raman_active": true, "kinetic_energy": "O 88%", "motion": "bends C₄O₄ groups"}, {"frequency_cm-1": 612, "symmetry": "Eu (⊥ c)", "relative_intensity": 0, "raman_active": false, "kinetic_energy": "C 70%, O 30%", "motion": "bends C₄O₄ groups"}, {"frequency_cm-1": 620, "symmetry": "Eg", "relative_intensity": null, "raman_active": true, "kinetic_energy": "C 67%, O 33%", "motion": "bends C₄O₄ groups"}, {"frequency_cm-1": 694, "symmetry": "A2u (∥ c)", "relative_intensity": 8, "raman_active": false, "kinetic_energy": "O 58%, C 42%", "motion": "bends C₄O₄ groups"}, {"frequency_cm-1": 698, "symmetry": "B1g", "relative_intensity": null, "raman_active": true, "kinetic_energy": "O 59%, C 41%", "motion": "bends C₄O₄ groups"}, {"frequency_cm-1": 766, "symmetry": "Eu (⊥ c)", "relative_intensity": 4, "raman_active": false, "kinetic_energy": "C 86%", "motion": "bends C₄O₄ groups"}, {"frequency_cm-1": 774, "symmetry": "Eg", "relative_intensity": null, "raman_active": true, "kinetic_energy": "C 86%", "motion": "bends C₄O₄ groups"}, {"frequency_cm-1": 889, "symmetry": "A1g", "relative_intensity": null, "raman_active": true, "kinetic_energy": "O 67%, C 33%"}, {"frequency_cm-1": 891, "symmetry": "B2u", "relative_intensity": null, "raman_active": false, "kinetic_energy": "O 70%, C 30%"}, {"frequency_cm-1": 1072, "symmetry": "A2u (∥ c)", "relative_intensity": 0, "raman_active": false, "kinetic_energy": "O 51%, C 49%"}, {"frequency_cm-1": 1077, "symmetry": "B1g", "relative_intensity": null, "raman_active": true, "kinetic_energy": "C 51%, O 49%"}, {"frequency_cm-1": 1408, "symmetry": "B1g", "relative_intensity": null, "raman_active": true, "kinetic_energy": "C 66%, O 34%"}, {"frequency_cm-1": 1410, "symmetry": "A2u (∥ c)", "relative_intensity": 81, "raman_active": false, "kinetic_energy": "C 68%, O 32%"}, {"frequency_cm-1": 1434, "symmetry": "B2u", "relative_intensity": null, "raman_active": false, "kinetic_energy": "C 57%, O 43%", "motion": "stretches C–C"}, {"frequency_cm-1": 1436, "symmetry": "A1g", "relative_intensity": null, "raman_active": true, "kinetic_energy": "C 55%, O 45%"}, {"frequency_cm-1": 1590, "symmetry": "Eu (⊥ c)", "relative_intensity": 100, "raman_active": false, "kinetic_energy": "C 69%, O 31%", "motion": "stretches C–O antisymmetrically"}, {"frequency_cm-1": 1617, "symmetry": "Eg", "relative_intensity": null, "raman_active": true, "kinetic_energy": "C 68%, O 32%", "motion": "stretches C–O antisymmetrically"}, {"frequency_cm-1": 2278, "symmetry": "A1g", "relative_intensity": null, "raman_active": true, "kinetic_energy": "C 100%", "motion": "stretches C–C antisymmetrically"}, {"frequency_cm-1": 2279, "symmetry": "B2u", "relative_intensity": null, "raman_active": false, "kinetic_energy": "C 100%", "motion": "stretches C–C antisymmetrically"}]}, "structure": {"origin_choice": 2, "cell": {"a": 6.9, "c": 10.211}, "sites": [["Ca", "4a", 0, 0.75, 0.125], ["C", "8e", 0, 0.25, 0.1749], ["C", "8e", 0, 0.25, 0.3159], ["O", "16h", 0, 0.0901, 0.1162]], "relaxed_in": "r²SCAN", "starting_structure": "a calculated one from the Materials Project"}, "ground_state": {"method": "r²SCAN", "program": "dft", "energy_above_hull_meV_per_atom": 352, "magnetic_order": "none"}, "notes_on_the_results": {"notes": ["The second strongest line, at 1410 cm⁻¹, is 81% as strong as the strongest, so a small error could make them change places.", "The Born charges, as means over directions and each element's atoms, are 2.74 for Ca, 0.87 for C and −1.55 for O. A line's dipole needn't follow from the mean Born charges, since their principal values run from −0.79 to 2.87 for C and from −2.68 to −0.65 for O."]}, "run_times": {"this_property": ["r²SCAN DFPT Γ-point phonons, permittivity and Born charges with their ground state (18 atoms, 75 k-points, further k-points of its own for the field's response): 27 s on 16 vCPUs (AMD EPYC)."]}}